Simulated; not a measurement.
{"series": "Loss of a proton from Ni(II) with 2 × L, at a net charge of +2", "what_changes": "the ligand L", "about": "These values are gathered from the members' own records, and the series may have further members that aren't given here. A pair of members is compared in the methods that have both. The methods disagree on it if two put it in opposite orders, each by more than any stated margin, and it's otherwise too close to tell if one is within that margin. Signs are counted likewise. A percentage is null where the mean size is within the margin. Agreement between methods doesn't show that they're right.", "quantities": [{"quantity": "pKa, with 12 outer waters", "methods_and_checks": ["Single points in def2-TZVPD and SMD water, with any CCSD(T) in a local approximation (DLPNO) and near its basis limit, on B3LYP-D4's structures and vibrations of the lowest forms that a learned potential proposed, at 25 °C. Any CCSD(T) has ωB97M-V's outer waters. All methods share their arrangements, which scatter by about 6 kJ/mol a solute, so small differences between members may be chance. Against 183 pKa values of complexes and oxoacids that were measured, or follow from measured constants, ωB97M-V's values with 12 outer waters were 1.6 powers of ten off on average (26% of their mean size), with a mean error of −0.3. The other methods' average misses were: PBE0-D3(BJ) 2.2, r²SCAN-D4 2.6, CCSD(T) 2.1 (on 81). Between like-charged cases that differ only in the ion or the ligand, the 1548 changes were off by 55% of their measured mean size, and 90% of the 1221 of a power of ten or more had the right sign. Within one oxidation state, the 563 changes were off by 80% of their measured mean size, and 85% of the 362 of a power of ten or more had the right sign. The check of ωB97M-V, whose marks were 2 powers of ten, 50% and 85%, was missed. "], "members": [{"member": "1,2,4-triazole", "note": "[Ni(C₂H₃N₃)₂(H₂O)₄]²⁺ ⇌ [Ni(C₂H₂N₃)(C₂H₃N₃)(H₂O)₄]⁺ + H⁺.", "ωB97M-V": 8.6, "PBE0-D3(BJ)": 6.3, "r²SCAN-D4": 6.2}, {"member": "ammonia", "note": "[Ni(NH₃)₂(H₂O)₄]²⁺ ⇌ [Ni(NH₃)₂(OH)(H₂O)₃]⁺ + H⁺.", "ωB97M-V": 8.5, "PBE0-D3(BJ)": 5.9, "r²SCAN-D4": 4.9}, {"member": "imidazole", "note": "[Ni(C₃H₄N₂)₂(H₂O)₄]²⁺ ⇌ [Ni(C₃H₄N₂)₂(OH)(H₂O)₃]⁺ + H⁺.", "ωB97M-V": 9.4, "PBE0-D3(BJ)": 7.4, "r²SCAN-D4": 6.5}, {"member": "pyrazole", "note": "[Ni(C₃H₄N₂)₂(H₂O)₄]²⁺ ⇌ [Ni(C₃H₄N₂)₂(OH)(H₂O)₃]⁺ + H⁺.", "ωB97M-V": 9.1, "PBE0-D3(BJ)": 7.0, "r²SCAN-D4": 5.9}], "agreement": {"margin": 0.5, "all methods": {"on_each_member's_sign": {"agree": 4, "disagree": 0}, "on_each_pair's_order": {"agree": 2, "disagree": 0, "too_close_to_tell": 4}}, "PBE0-D3(BJ) against ωB97M-V": {"on_each_member's_sign": {"agree": 4, "disagree": 0}, "on_each_pair's_order": {"agree": 3, "disagree": 0, "too_close_to_tell": 3}, "mean_difference": -2.25, "mean_absolute_difference_as_percent_of_the_mean_size": 25.3, "mean_absolute_difference_in_changes_between_members_as_percent_of_their_mean_size": 62.5}, "r²SCAN-D4 against ωB97M-V": {"on_each_member's_sign": {"agree": 4, "disagree": 0}, "on_each_pair's_order": {"agree": 2, "disagree": 0, "too_close_to_tell": 4}, "mean_difference": -3.02, "mean_absolute_difference_as_percent_of_the_mean_size": 34.0, "mean_absolute_difference_in_changes_between_members_as_percent_of_their_mean_size": 121.9}}}, {"quantity": "pKa, with no outer waters", "methods_and_checks": ["Single points in def2-TZVPD and SMD water, with any CCSD(T) in a local approximation (DLPNO) and near its basis limit, on B3LYP-D4's structures and vibrations of the lowest forms that a learned potential proposed, at 25 °C. Each species' form was chosen by ωB97M-V, allowing for outer waters, and so needn't be its lowest without them, or in another method. Against 184 pKa values of complexes and oxoacids that were measured, or follow from measured constants, ωB97M-V's values with no outer waters were 3.7 powers of ten off on average (61% of their mean size), with a mean error of −1.6. The other methods' average misses were: PBE0-D3(BJ) 3.7, r²SCAN-D4 3.6, LC-ωPBE-D3(BJ) 3.8, CCSD(T) 4.3 (on 98). Between like-charged cases that differ only in the ion or the ligand, the 1583 changes were off by 91% of their measured mean size, and 87% of the 1256 of a power of ten or more had the right sign. Within one oxidation state, the 564 changes were off by 118% of their measured mean size, and 85% of the 363 of a power of ten or more had the right sign. The check of ωB97M-V, whose marks were 2 powers of ten, 50% and 85%, was missed. "], "members": [{"member": "1,2,4-triazole", "note": "[Ni(C₂H₃N₃)₂(H₂O)₄]²⁺ ⇌ [Ni(C₂H₂N₃)(C₂H₃N₃)(H₂O)₄]⁺ + H⁺.", "ωB97M-V": 5.1, "PBE0-D3(BJ)": 7.3, "r²SCAN-D4": 5.9, "LC-ωPBE-D3(BJ)": 8.3}, {"member": "ammonia", "note": "[Ni(NH₃)₂(H₂O)₄]²⁺ ⇌ [Ni(NH₃)₂(OH)(H₂O)₃]⁺ + H⁺.", "ωB97M-V": 11.8, "PBE0-D3(BJ)": 14.1, "r²SCAN-D4": 12.3, "LC-ωPBE-D3(BJ)": 14.5}, {"member": "imidazole", "note": "[Ni(C₃H₄N₂)₂(H₂O)₄]²⁺ ⇌ [Ni(C₃H₄N₂)₂(OH)(H₂O)₃]⁺ + H⁺.", "ωB97M-V": 11.6, "PBE0-D3(BJ)": 13.9, "r²SCAN-D4": 12.2, "LC-ωPBE-D3(BJ)": 14.3}, {"member": "pyrazole", "note": "[Ni(C₃H₄N₂)₂(H₂O)₄]²⁺ ⇌ [Ni(C₃H₄N₂)₂(OH)(H₂O)₃]⁺ + H⁺.", "ωB97M-V": 8.4, "PBE0-D3(BJ)": 10.5, "r²SCAN-D4": 9.0, "LC-ωPBE-D3(BJ)": 11.0}], "agreement": {"margin": 0.5, "all methods": {"on_each_member's_sign": {"agree": 4, "disagree": 0}, "on_each_pair's_order": {"agree": 5, "disagree": 0, "too_close_to_tell": 1}}, "PBE0-D3(BJ) against ωB97M-V": {"on_each_member's_sign": {"agree": 4, "disagree": 0}, "on_each_pair's_order": {"agree": 5, "disagree": 0, "too_close_to_tell": 1}, "mean_difference": 2.22, "mean_absolute_difference_as_percent_of_the_mean_size": 24.1, "mean_absolute_difference_in_changes_between_members_as_percent_of_their_mean_size": 3.0}, "r²SCAN-D4 against ωB97M-V": {"on_each_member's_sign": {"agree": 4, "disagree": 0}, "on_each_pair's_order": {"agree": 5, "disagree": 0, "too_close_to_tell": 1}, "mean_difference": 0.625, "mean_absolute_difference_as_percent_of_the_mean_size": 6.8, "mean_absolute_difference_in_changes_between_members_as_percent_of_their_mean_size": 3.9}, "LC-ωPBE-D3(BJ) against ωB97M-V": {"on_each_member's_sign": {"agree": 4, "disagree": 0}, "on_each_pair's_order": {"agree": 5, "disagree": 0, "too_close_to_tell": 1}, "mean_difference": 2.8, "mean_absolute_difference_as_percent_of_the_mean_size": 30.4, "mean_absolute_difference_in_changes_between_members_as_percent_of_their_mean_size": 7.7}}}]}